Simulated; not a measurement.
{"formula": "RbK2GeSe3", "space_group": "C2/m", "property": "electric field gradients and quadrupole couplings", "method": {"name": "r²SCAN+rVV10", "program": "dft", "known_error": "In our tests on 74 crystals, 83 quadrupole couplings of various elements lay typically 10% from the measured ones, and within 25% four times in five, though small ones can be far off."}, "notes": ["The gradients are for atoms at rest. Vzz is the tensor's principal value of largest size. A coupling is the size of eQVzz/h, for the isotope's tabulated quadrupole moment Q (Stone, IAEA, INDC(NDS)-0833, 2021). A site's number counts its element's sites in the structure's order.", "The remaining notes are on the crystal's structure and ground state.", "The gap in r²SCAN+rVV10 is typically 20 to 30% too narrow, by our tests."], "values": {"sites": {"Rb": {"Vzz_1e21_V_per_m2": -4.65, "asymmetry": 0.12, "isotope": "87Rb", "quadrupole_coupling_size_MHz": 15.0, "highest_NQR_line_MHz": 7.52}, "K1": {"Vzz_1e21_V_per_m2": 1.88, "asymmetry": 0.78, "Vzz_axis": "at 81° to its shortest bond (to Se)", "isotope": "39K", "quadrupole_coupling_size_MHz": 2.75, "highest_NQR_line_MHz": 1.5}, "K2": {"Vzz_1e21_V_per_m2": -1.09, "asymmetry": 0.6, "Vzz_axis": "towards a neighbouring Se", "isotope": "39K", "quadrupole_coupling_size_MHz": 1.59, "highest_NQR_line_MHz": 0.842}, "Ge": {"Vzz_1e21_V_per_m2": -4.3, "asymmetry": 0.05, "isotope": "73Ge", "quadrupole_coupling_size_MHz": 20.4, "highest_NQR_line_MHz": 3.39}, "Se1": {"Vzz_1e21_V_per_m2": 34.2, "asymmetry": 0.09}, "Se2": {"Vzz_1e21_V_per_m2": 31.9, "asymmetry": 0.08}}}, "structure": {"cell": {"a": 9.061, "b": 12.955, "c": 8.453, "beta": 115.34}, "sites": [["Rb", "4g", 0, 0.1604, 0], ["K", "4f", 0.25, 0.25, 0.5], ["K", "4i", 0.2906, 0, 0.8205], ["Ge", "4i", 0.3855, 0, 0.3527], ["Se", "4i", 0.1341, 0, 0.3773], ["Se", "8j", 0.0908, 0.3514, 0.7962]], "relaxed_in": "r²SCAN+rVV10", "starting_structure": "a calculated one, made by putting other elements into a structure from the Materials Project or the Crystallography Open Database and relaxing it with the learned potential PET-OMat"}, "ground_state": {"method": "r²SCAN+rVV10", "program": "dft", "energy_above_hull_meV_per_atom": 6, "magnetic_order": "none"}, "run_times": {"this_property": ["r²SCAN+rVV10 single point with electric field gradients (14 atoms, 84 k-points): 20 s on 16 vCPUs (Intel Xeon)."]}}